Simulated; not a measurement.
{"formula": "PdPt2Au8", "space_group": "C2/m", "property": "Bader charges", "method": {"name": "r²SCAN, with Bader's analysis of the density", "program": "our DFT code", "known_error": "In our tests on over 100 crystals, our DFT code's and VASP's mean charges of an element differed by 0.01 e in the median, and by about 0.3 e at most, in perchlorates, where our DFT code's match a calculation with all the electrons."}, "notes": ["A Bader charge is not an oxidation state: in a salt it's usually smaller, and in an alloy it also counts how the atoms share the space.", "Our own script averages the atoms' charges, and gives any maximum of the density on a bond between two like atoms of a non-metal or metalloid to those atoms.", "Electrons between the atoms, as in an electride, count as an atom's unless the density has a maximum there.", "The values leave out spin–orbit coupling."], "structure": {"cell": {"a": 14.678, "b": 4.084, "c": 6.377, "beta": 104.66}, "sites": [["Pd", "2a", 0, 0, 0], ["Pt", "4i", 0.2722, 0, 0.3675], ["Au", "4i", 0.0919, 0, 0.4556], ["Au", "4i", 0.1823, 0, 0.9106], ["Au", "4i", 0.3635, 0, 0.815], ["Au", "4i", 0.4536, 0, 0.2688]], "relaxed_in": "r²SCAN", "starting_structure": "a calculated one from the Alexandria database"}, "values": {"mean_charges_e": {"Pd": 0.09, "Pt": -0.08, "Au": 0.01}, "mean_basin_volumes_Å3": {"Pd": 15.2, "Pt": 16.9, "Au": 17.0}}, "ground_state": {"method": "r²SCAN", "program": "our DFT code", "energy_above_hull_meV_per_atom": 18, "magnetic_order": "none"}, "run_times": {"this_property": ["Our DFT code, r²SCAN single point with Bader charges (11 atoms, 540 k-points): 19 s on 16 vCPUs (AMD EPYC)."]}}